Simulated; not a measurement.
{"formula": "NaGaSi2O6", "space_group": "C2/c", "property": "relaxed structure and formation energy", "method": {"name": "r²SCAN", "program": "dft", "known_error": "On oxides and halides in our tests, it missed measured formation enthalpies by 0.07 eV per atom and volumes by 1% on average. Its competing phases and elements may have used any of our builds. Put on one zero, their energies agreed within 0.13 meV per atom in nine of ten, but about one magnetic run in fifty ended in another state."}, "notes": ["A learned potential took the relaxation's first steps, and DFT finished it. No distortion of lower symmetry was looked for, except any that an order of spins or orbitals brings, so the crystal may be unstable against one.", "The hull is built from a list of measured and predicted phases of these elements, in the same method. Most of those were relaxed by a learned potential and then loosely by DFT, which in a few left the potential's cell as it was.", "A label such as O1 counts that element's sites, in the structure's order.", "The formation energy is relative to bcc Na, α-Ga, diamond Si and O₂ molecules.", "Our list of phases has no other structure of this formula, so none was compared.", "The gap in r²SCAN is typically 20 to 30% too narrow, by our tests."], "values": {"formation_energy_eV_per_atom": -2.693, "energy_above_hull_meV_per_atom": 0, "cohesive_energy_eV_per_atom": 5.72, "band_gap_eV": 5.32, "gap_is_direct": false, "least_direct_gap_eV": 5.42, "density_g_per_cm3": 3.89, "volume_Å3_per_atom": 10.45, "magnetic_order": "none", "dimensions_of_bonding": 3, "is_polar": false, "nearest_neighbours_Å": {"Si–O": 1.6, "Ga–O": 1.92, "Na–O": 2.37}, "neighbours": {"Na": "8 O (6 at 2.37 to 2.42 and 2 at 2.78 Å)", "Ga": "6 O (2 at 1.92, 2 at 1.99 and 2 at 2.07 Å) [GaO₆ octahedron, angles 79 to 99°]", "Si": "4 O (1 at 1.60, 2 at 1.64 and 1 at 1.65 Å) [SiO₄ tetrahedron, angles 106 to 117°]", "O1": "1 Si at 1.64 Å, 2 Ga at 1.99 and 2.07 Å and 1 Na at 2.37 Å", "O2": "1 Si at 1.60 Å, 1 Ga at 1.92 Å (Si–O–Ga 145°) and 1 Na at 2.39 Å", "O3": "2 Si at 1.64 and 1.65 Å (139° apart) and 2 Na at 2.42 and 2.78 Å"}, "shortest_distances_of_other_pairs_Å": {"Na–Si": 3.0, "Si–Si": 3.08, "Ga–Ga": 3.14, "Ga–Si": 3.15, "Na–Ga": 3.17}, "lowest_mixture_of_other_formulas": [{"formula": "NaGaSiO4", "space_group": "P6_3", "share_of_atoms": 0.7, "formation_energy_eV_per_atom": -2.524, "structure_is_from": "the Materials Project"}, {"formula": "SiO2", "space_group": "P3_221", "share_of_atoms": 0.3, "formation_energy_eV_per_atom": -3.021, "structure_is_from": "the Materials Project"}], "energy_above_that_mixture_meV_per_atom": -20}, "measured": ["Measured at 295 K: a = 9.553 Å, b = 8.698 Å, c = 5.268 Å and β = 107.63° (Nestola et al., American Mineralogist, 2007; COD 9010186). The relaxed volume is 0.2% larger. In the measured cell, the relaxed fractional coordinates put every atom within 0.01 Å of its measured place.", "The measured linear thermal expansion is 7.27 × 10⁻⁶/K, at 295 K, by x-ray diffraction, on a single crystal (Nestola et al., American Mineralogist, 2007).", "Measured: volume 10.43 Å³/atom (295 K, diffraction).", "Measured: volume 10.44 Å³/atom (diffraction).", "Measured: volume 10.44 Å³/atom (296 K, diffraction)."], "structure": {"cell": {"a": 9.566, "b": 8.696, "c": 5.277, "beta": 107.73}, "sites": [["Na", "4e", 0, 0.2001, 0.25], ["Ga", "4e", 0, 0.5976, 0.25], ["Si", "8f", 0.2087, 0.0913, 0.7668], ["O", "8f", 0.1121, 0.4215, 0.1341], ["O", "8f", 0.1408, 0.2592, 0.6965], ["O", "8f", 0.1472, 0.0098, 0.9914]], "relaxed_in": "r²SCAN", "before_relaxation": {"source": "a measured one from the Crystallography Open Database", "space_group": "C2/c", "cell": {"a": 9.553, "b": 8.698, "c": 5.268, "beta": 107.63}, "sites": [["Na", "4e", 0, 0.1996, 0.25], ["Ga", "4e", 0, 0.5981, 0.25], ["Si", "8f", 0.2088, 0.0911, 0.7678], ["O", "8f", 0.1119, 0.422, 0.1337], ["O", "8f", 0.1413, 0.2589, 0.6983], ["O", "8f", 0.1473, 0.0096, 0.9921]]}}, "notes_on_the_results": {"notes": ["Through its 8 O, Na shares edges with 2 Na, 3 Ga and 4 Si, and corners with 4 Si. Through its 6 O, Ga shares edges with 3 Na and 2 Ga, and corners with 6 Si. Through its 4 O, Si shares edges with 2 Na, and corners with 2 Na, 3 Ga and 2 Si (Si–O–Si 139°).", "The relaxed crystal is itself among the listed phases, one from the Materials Project, and the Materials Project or the COD lists a sample in its space group.", "No moments survive from a start with parallel spins.", "The band gap is indirect, from a point near k = (0, 0.51, 0) to Γ. The least direct gap lies at Γ. Here k is in the reciprocal axes of the conventional cell."]}, "run_times": {"relaxation_and_ground_state": ["r²SCAN single point (20 atoms, 45 k-points, spin-polarised): 9 s on 4 vCPUs (AMD EPYC).", "r²SCAN single point (20 atoms, 175 k-points): 7 s on 16 vCPUs (AMD EPYC).", "r²SCAN relaxation (20 atoms, 45 k-points, 5 steps): 8 s on 16 vCPUs (AMD EPYC).", "r²SCAN single point with band energies (20 atoms, 45 k-points, bands at 106 k-points): 11 s on 16 vCPUs (AMD EPYC).", "r²SCAN single point with band energies (20 atoms, 45 k-points, bands at 15 k-points): 11 s on 4 vCPUs (AMD EPYC).", "Together these used 8.3 vCPU-minutes."]}}